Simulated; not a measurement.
{"formula": "Mo9Se11", "space_group": "P6_3/m", "property": "surface energy and work function", "of": {"face": "(0 0 0 1)", "termination": "Se, with 3 Mo at 2.01 Å, 3 Se at 2.21 Å and Mo3Se3 at 4.30 Å beneath it as cut"}, "method": {"name": "r²SCAN on a slab", "program": "dft", "known_error": "In our r²SCAN tests, work functions were 0.2 eV too low on average and up to 0.7 (37 faces of 16 crystals), and five elements' mean surface energies within 21% of measurement; compounds' are untested."}, "notes": ["The surface stress is rough: in our test on one face of a metal, it went from 0.8 to 1.9 N/m with the mesh and the thickness.", "The cut isn't flat, but goes round some atoms.", "The cut breaks 7.6 Mo–Se (2.65 Å) and 3.8 Mo–Mo (3.34 Å) bonds per nm², for the two new faces together.", "The slab is bare and stoichiometric. A learned potential (PET-OMat) chose its cut and starting positions, from which r²SCAN relaxed it. A reconstruction may have been missed, and no other thickness was tried."], "structure": {"cell": {"a": 9.559, "c": 12.192}, "sites": [["Mo", "6h", 0.1789, 0.5007, 0.25], ["Mo", "12i", 0.1646, 0.6467, 0.0615], ["Se", "4f", "1/3", "2/3", 0.6031], ["Se", "6h", 0.0099, 0.6414, 0.25], ["Se", "12i", 0.0389, 0.3368, 0.0783]], "relaxed_in": "r²SCAN", "starting_structure": "a measured one from the Crystallography Open Database", "slab": {"atoms": 40, "thickness_A": 12.2, "surface_cell": {"a": 9.56, "b": 9.56, "gamma": 120.0}}}, "values": {"surface_energy_J_per_m2": 0.6, "work_function_eV": 5.66, "tensile_surface_stress_averaged_over_directions_N_per_m": 0.1, "outer_atoms_move_out_from_slab_middle_A": {"Se": -0.06}}, "ground_state": {"method": "r²SCAN", "program": "dft", "energy_above_hull_meV_per_atom": 52, "magnetic_order": "none"}, "run_times": {"this_property": ["The learned potential PET-OMat, first guess at the structure, which DFT may not use (40 atoms): 9 s on 4 vCPUs (AMD EPYC).", "The learned potential PET-OMat, screening and relaxations of candidate slabs, 4 runs: from 62 s (at most 112 atoms, 1 face) to 4.4 min (at most 132 atoms, 6 faces) on 16 vCPUs, summing to 9.6 min.", "r²SCAN relaxation in a fixed cell, 2 runs (80 atoms, 12 k-points, cell with vacuum): 3.1 min (9 steps) and 4.4 min (10 steps) on 16 vCPUs (AMD EPYC).", "r²SCAN single point, 2 runs: 3.1 min (80 atoms, 30 k-points, cell with vacuum) and 3.2 min (40 atoms, 240 k-points) on 16 vCPUs (AMD EPYC).", "r²SCAN single point (40 atoms, 240 k-points): 7.1 min on 4 vCPUs (Intel Xeon 6975P-C).", "r²SCAN single point (80 atoms, 24 k-points, cell with vacuum): 8 s on one H100 GPU.", "r²SCAN relaxation in a fixed cell (40 atoms, 16 k-points, cell with vacuum, 7 steps): 39 s on 16 vCPUs (AMD EPYC).", "r²SCAN single point, 2 runs (40 atoms): 26 s (36 k-points, cell with vacuum) and 49 s (6×6×6 k-mesh) on 16 vCPUs (AMD EPYC).", "Together these used 7.2 vCPU-hours and 8 s of an H100.", "These runs were for 3 cuts of its faces together."]}}